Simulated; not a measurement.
{"formula": "SrAu2F8", "space_group": "I422", "property": "band gap under pressure", "method": {"name": "r²SCAN, from cells of slightly less and more volume with the shape and atoms relaxed, at 0 K", "program": "dft", "known_error": "In our tests of r²SCAN on nine mostly stiff crystals without moments, the gap's dE/d ln V was on average 1.0 eV from the measured one and its dE/dP 7 meV per GPa, though a soft crystal's error per GPa can be many times that."}, "notes": ["The slopes leave out spin–orbit coupling, which can change them.", "The remaining notes are on the crystal's structure and ground state.", "In our tests on compounds of Rh, Ir, Pd, Pt or Au with oxygen or a halogen, the gap in r²SCAN was typically 30 to 50% narrower than HSE06's, which may itself be too wide."], "caution": "Some of these results are doubtful; see the notes after them.", "values": {"gap_slope_with_pressure_meV_per_GPa": -16.5, "gap_slope_with_log_volume_eV": 0.52, "least_direct_gap_slope_with_log_volume_eV": 0.52, "hydrostatic_bulk_modulus_GPa": 31.7}, "structure": {"cell": {"a": 5.729, "c": 11.086}, "sites": [["Sr", "2a", 0, 0, 0], ["Au", "4d", 0, 0.5, 0.25], ["F", "16k", 0.164, 0.3244, 0.8726]], "relaxed_in": "r²SCAN", "starting_structure": "a calculated one, made by putting other elements into a structure from the Materials Project or the Crystallography Open Database and relaxing it with the learned potential PET-OMat"}, "ground_state": {"method": "r²SCAN", "program": "dft", "energy_above_hull_meV_per_atom": 7, "band_gap_eV": 2.74, "band_gap_with_spin_orbit_eV": 2.65, "magnetic_order": "none"}, "notes_on_the_results": {"notes": ["With 2% less and more volume (steps of 0.02 in ln V), and the shape and atoms relaxed, the pressure changes by +0.67 and −0.60 GPa, which is a bulk modulus of 31.7 GPa. Each 1% of volume changes a by 0.41% and c by 0.18%.", "The r²SCAN gap changes by −11 meV when squeezed and by +10 meV when stretched, so dE/d ln V is 0.52 eV and dE/dP is −16.5 meV per GPa.", "The least direct gap changes by −11 meV when squeezed and by +9 meV when stretched, so its dE/d ln V is 0.52 eV and its dE/dP is −16.3 meV per GPa.", "A slope of under 1 eV in the volume is within the method's error, so even its sign is unsure.", "The remaining notes are on the crystal's structure and ground state.", "The crystal lies 7 meV per atom above another structure of this formula, one built by analogy with a form of BaAu₂F₈, in space group I-4."]}, "run_times": {"this_property": ["r²SCAN relaxation in a fixed cell, 5 runs (11 atoms, 200 k-points): from 8 s (1 step) to 13 s (4 steps) on 16 vCPUs (AMD EPYC), summing to 52 s.", "r²SCAN single point with band energies, 3 runs (11 atoms, 75 k-points, bands at 37 k-points): 16 to 17 s each on 4 vCPUs (AMD EPYC), summing to 50 s.", "Together these used 17 vCPU-minutes."]}}